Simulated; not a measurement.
{"formula": "MgPd2PtO6", "space_group": "Cmmm", "property": "point defect", "of": {"defect": "Mg on Pt's site"}, "method": {"name": "HSE06 supercell at one k-point, with the atoms held where r²SCAN left them after a search in PBEsol, and corrected for its size", "program": "VASP 6.6.1, with our DFT code for the band gap and the permittivities, and pydefect 0.10.1 for the correction", "known_error": "This sort of defect wasn't checked systematically, but donors' levels deeper than 0.1 eV were 0.3 eV from measured ones on average, and anion vacancies' 0.5 eV; those tests had no host whose gap r²SCAN closes."}, "notes": ["An electron that might trap itself beside it wasn't sought. Only the nearest neighbours are listed, so longer bonds may be left out."], "caution": "Some of these results are doubtful; see the notes after them.", "structure": {"cell": {"a": 7.094, "b": 9.887, "c": 3.153}, "sites": [["Mg", "2a", 0, 0, 0], ["Pd", "4f", 0.25, 0.25, 0.5], ["Pt", "2b", 0.5, 0, 0], ["O", "4j", 0, 0.149, 0.5], ["O", "8p", 0.2101, 0.3737, 0]], "relaxed_in": "r²SCAN", "starting_structure": "a calculated one from the Open Quantum Materials Database"}, "values": {"host_band_gap_eV": 0.49, "stable_charges": [0], "transition_levels": []}, "ground_state": {"method": "r²SCAN", "program": "our DFT code", "energy_above_hull_meV_per_atom": 39, "magnetic_order": "none"}, "notes_on_the_results": {"notes": ["Charges from +2 to −2 were calculated, in a supercell of 80 atoms whose images lie 9.5 Å apart. There, at one mean-value k-point, away from Γ, VASP relaxed twelve defect structures with PBEsol, and then, with r²SCAN, the best at each charge that the defect held. A relaxation stops, often at its first step in the second functional, once it is predicted to gain under 4 meV more in the first or 8 meV in the second, and that gain is counted. One that runs out of steps may have up to 50 meV left. The size correction (after Kumagai and Oba) uses a static permittivity of 18 to 28 by axis, from our DFT code's perturbation theory with r²SCAN. That functional gives this crystal a direct gap of only 0.07 eV, so the permittivity is a rough one, from a coarse k-mesh that avoids the points of high symmetry.", "VASP then ran HSE06 on one of the defect's structures and on the perfect cell, with the atoms held. Those are the states that were stable in r²SCAN or might become so, and the hybrid hasn't tested any other charge. The valence-band top is the perfect cell's highest level, moved by r²SCAN's step from its k-point to the true top, and the gap of 0.5 eV is HSE06's by our DFT code. Spin–orbit coupling is left out, and may narrow that gap by up to a few tenths of an eV.", "The defect is neutral at every Fermi level, with no level found in the gap. No positive state was found to be stable in the gap. No negative state was found to be stable in the gap.", "Counting from the valence-band top, the study from r²SCAN's energies, in the same gap, has no level in the gap.", "At a charge of 0, it has 4 O at 1.95 Å, where Pt had 4 O at 1.94 Å.", "In r²SCAN the crystal's bands meet or nearly do, so its step to the valence-band top is rough.", "The remaining notes are on the crystal's structure and ground state.", "In r²SCAN, a gap as narrow as this crystal's is often half the real one, or less.", "Spin–orbit coupling takes the ground state's density of states at the Fermi level from 0.00 to 0.06 per eV per atom."]}, "run_times": {"this_property": ["Our DFT code, r²SCAN single point, 2 runs (10 atoms): 8 s (105 k-points) and 12 s (360 k-points) on 4 vCPUs (AMD EPYC).", "Our DFT code, HSE06 single point with band energies, 2 runs (10 atoms, 150 k-points, bands at 4 k-points): 76 to 77 s each on 16 vCPUs (AMD EPYC).", "Our DFT code, HSE06 single point (10 atoms, 150 k-points): 38 s on 16 vCPUs (AMD EPYC).", "Our DFT code, r²SCAN single point with band energies (10 atoms, 189 k-points, bands at 4 k-points): 9 s on 4 vCPUs (AMD EPYC).", "Our DFT code, r²SCAN DFPT permittivity and Born charges with their ground state (10 atoms, 105 k-points): 1.7 min on 16 vCPUs (AMD EPYC).", "Our DFT code, r²SCAN DFPT Γ-point phonons with their ground state (10 atoms, 105 k-points): 9.4 min on 16 vCPUs (AMD EPYC).", "pydefect, finite-size charge corrections, 12 runs: 2 to 3 s each on 4 vCPUs (Intel Xeon), summing to 26 s.", "Its runs, timed or not, include those on the perfect crystal, and the semilocal search for the defect's structures."]}}